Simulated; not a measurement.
{"formula": "U3Pt4Ga2", "space_group": "C2/m", "property": "electric field gradients and quadrupole couplings", "method": {"name": "r²SCAN", "program": "dft", "known_error": "These runs use the DFT code's usual PAW data, as the ground state did."}, "notes": ["The gradients are for atoms at rest. Vzz is the tensor's principal value of largest size. A coupling is the size of eQVzz/h, for the isotope's tabulated quadrupole moment Q (Stone, IAEA, INDC(NDS)-0833, 2021). A site's number counts its element's sites in the structure's order.", "Spin–orbit coupling is left out, which can move the gradients at and beside U and Pt. In our tests it moved some heavy elements' by next to nothing, and Bi's in Bi₂Se₃ by over half.", "The gradients are those of the magnetic state, whose order, uneven filling of the orbitals or slight distortion can give a site a gradient or an asymmetry that the structure's symmetry forbids. Where it makes a site's atoms differ, the largest is given. An NQR line leaves out the hyperfine field of that order, which would split it.", "The remaining notes are on the crystal's structure and ground state.", "A partly filled 5f shell has several states in r²SCAN, and a calculation can end in one that is up to 0.1 eV per atom above the lowest, with another gap and another ranking of the magnetic orders. In our tests, r²SCAN's volumes for metals with moments on uranium ran from 4% too small to 7% too large.", "DFT can miss strong correlation in the 5f bands of uranium, so the real states at the Fermi level may be quite different.", "r²SCAN can give a metal moments that are too large, or that the real one lacks, and can choose the wrong order."], "caution": "Some of these results are doubtful; see the notes after them.", "structure": {"cell": {"a": 10.459, "b": 4.479, "c": 8.562, "beta": 119.26}, "sites": [["U", "2a", 0, 0, 0], ["U", "4i", 0.353, 0, 0.3201], ["Pt", "4i", 0.0718, 0, 0.3936], ["Pt", "4i", 0.2848, 0, 0.9289], ["Ga", "4i", 0.3516, 0, 0.6821]], "relaxed_in": "r²SCAN", "starting_structure": "a calculated one from the Alexandria database"}, "values": {"sites": {"U1": {"Vzz_1e21_V_per_m2": null}, "U2": {"Vzz_1e21_V_per_m2": null}, "Pt1": {"Vzz_1e21_V_per_m2": 32.5, "asymmetry": 0.15, "Vzz_axis": "towards a neighbouring Ga"}, "Pt2": {"Vzz_1e21_V_per_m2": 38.2, "asymmetry": 0.56, "Vzz_axis": "at 84° to its shortest bond (to Ga)"}, "Ga": {"Vzz_1e21_V_per_m2": 11.2, "asymmetry": 0.17, "isotope": "69Ga", "quadrupole_coupling_size_MHz": 46.2, "highest_NQR_line_MHz": 23.2}}}, "ground_state": {"method": "r²SCAN", "program": "dft", "energy_above_hull_meV_per_atom": 0, "magnetic_order": "antiferromagnetic"}, "notes_on_the_results": {"notes": ["In 10²¹ V/m², Vzz comes out as +29.7 (asymmetry 0.45) at U1 and +50.6 (asymmetry 0.26) at U2. That isn't given as a value, since the f shell may be partly filled, and this calculation can't be relied on for which of its orbitals are filled.", "By Löwdin's projections in the DFT code, Pt1's d orbitals hold 8.84 electrons, and dxy + dx²−y² − (dxz + dyz)/2 − dz² is −0.07, with z along the axis of Vzz; Pt2's d orbitals hold 8.83 electrons, and dxy + dx²−y² − (dxz + dyz)/2 − dz² is −0.08, with z along the axis of Vzz. These counts move charge from anions to cations, so they compare only between sites with like neighbours, and to about 0.03 electron. A positive imbalance makes Vzz more positive, but uneven p orbitals, which aren't counted, often outweigh it.", "The gradient at Pt1 and Pt2 is what is left of large parts that cancel.", "At Ga, a coarser mesh of k-points may change the gradient by up to a quarter, or by 0.04 × 10²¹ V/m² where it is small.", "We haven't compared a gradient at Pt1 and Pt2 with measurement, so the known error doesn't cover it.", "The remaining notes are on the crystal's structure and ground state.", "The ground state's moments on uranium are the spins alone, without the orbital moments that spin–orbit coupling brings. The real moments on uranium, and their order, may be quite different, and in many such metals they vanish.", "Against the structure on which the magnetic orders were first compared, the lowest one's relaxation strains the crystal by up to 1.8% and shifts atoms by up to 0.11 Å."]}, "run_times": {"this_property": ["r²SCAN single point with electric field gradients (18 atoms, 540 k-points, spin-polarised): 5.3 min on 16 vCPUs (Intel Xeon).", "r²SCAN single point with electric field gradients on a coarser k-mesh as a check (18 atoms, 270 k-points, spin-polarised): 78 s on 16 vCPUs (Intel Xeon).", "r²SCAN single point (18 atoms, 270 k-points, spin-polarised): 5.7 min on 16 vCPUs (Intel Xeon).", "Together these used 3.3 vCPU-hours."]}}